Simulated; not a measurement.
{"formula": "KMn(HCO2)3", "space_group": "C2/c", "property": "Bader charges", "method": {"name": "r²SCAN+U (U = 1.7 eV on Mn), with Bader's analysis of the density", "program": "our DFT code", "known_error": "In our tests on over 100 crystals, our DFT code's and VASP's mean charges of an element differed by 0.01 e in the median, and by about 0.3 e at most, in perchlorates, where our DFT code's match a calculation with all the electrons."}, "notes": ["A Bader charge is not an oxidation state: in a salt it's usually smaller, and in an alloy it also counts how the atoms share the space.", "Our own script averages the atoms' charges, and gives any maximum of the density on a bond between two like atoms of a non-metal or metalloid to those atoms.", "The remaining notes are on the crystal's structure and ground state.", "In our tests on oxides of divalent Mn or Ni, the gap in r²SCAN with a U was mostly too narrow, by up to 1.8 eV.", "r²SCAN+U can choose the wrong magnetic order, or give one to a crystal that really has none."], "structure": {"cell": {"a": 10.818, "b": 9.128, "c": 7.005, "beta": 93.98}, "sites": [["K", "4e", 0, 0.0985, 0.25], ["Mn", "4c", 0.25, 0.25, 0], ["H", "4e", 0, 0.624, 0.25], ["H", "8f", 0.1212, 0.4397, 0.4869], ["C", "4e", 0, 0.7452, 0.25], ["C", "8f", 0.1807, 0.4367, 0.3648], ["O", "8f", 0.0627, 0.1911, 0.8828], ["O", "8f", 0.1661, 0.3292, 0.254], ["O", "8f", 0.2449, 0.0409, 0.1508]], "relaxed_in": "r²SCAN+U (U = 1.7 eV on Mn)", "starting_structure": "a calculated one from the Open Quantum Materials Database"}, "values": {"mean_charges_e": {"K": 0.9, "Mn": 1.62, "H": 0.04, "C": 1.74, "O": -1.3}, "mean_basin_volumes_Å3": {"K": 19.9, "Mn": 10.2, "H": 6.8, "C": 6.2, "O": 16.9}}, "ground_state": {"method": "r²SCAN+U", "program": "our DFT code", "energy_above_hull_meV_per_atom": 114, "magnetic_order": "antiferromagnetic"}, "run_times": {"this_property": ["Our DFT code, r²SCAN+U single point with Bader charges (28 atoms, 120 k-points, spin-polarised): 62 s on 16 vCPUs (Intel Xeon)."]}}